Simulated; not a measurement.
{"formula": "V2Mo2Cr", "space_group": "Cmcm", "property": "plasma frequency and Fermi velocity", "method": {"name": "r²SCAN", "program": "The DFT code and BoltzTraP2 26.3.1", "known_error": "In our tests on 28 metals, its plasma frequencies missed the measured ones by 13% in the median and were mostly too high, most of all in the magnets Fe and FeSn, at 1.7 and 2.6 times the measured."}, "notes": ["BoltzTraP2 interpolated the bands from 654 irreducible k-points. The sums over the Fermi surface are at 300 K, without spin–orbit coupling. The plasma frequency is Drude's, unscreened. All electrons are taken to have one mean free path λ, which isn't calculated. Correlations that make electrons heavier are left out.", "These are the figures of the magnetic order that is given, and can change much with that order.", "The remaining notes are on the crystal's structure and ground state.", "r²SCAN puts the magnetic metals Cr, Fe and Co too low in energy beside many of their compounds, so one that has been made can seem unstable, most of all where that element is among its competing phases.", "r²SCAN can give a metal moments that are too large, or that the real one lacks, and can choose the wrong order."], "values": {"plasma_frequency_eV": 5.53, "rms_fermi_velocity_1e5_m_per_s": 5.56, "resistivity_times_mean_free_path_1e-16_ohm_m2": 9.51, "lowest_plasma_frequency_eV": 4.18, "highest_plasma_frequency_eV": 6.37, "resistivity_times_mean_free_path_along_best_axis_1e-16_ohm_m2": 7.46, "resistivity_times_mean_free_path_along_worst_axis_1e-16_ohm_m2": 16.3, "spin_polarisation_of_current_percent": -7}, "structure": {"cell": {"a": 4.257, "b": 15.189, "c": 4.321}, "sites": [["V", "4c", 0, 0.0512, 0.25], ["V", "4c", 0, 0.2486, 0.25], ["Mo", "4c", 0, 0.4479, 0.25], ["Mo", "4c", 0, 0.6521, 0.25], ["Cr", "4c", 0, 0.8505, 0.25]], "relaxed_in": "r²SCAN", "starting_structure": "a calculated one from the Alexandria database"}, "ground_state": {"method": "r²SCAN", "program": "dft", "energy_above_hull_meV_per_atom": 66, "magnetic_order": "ferrimagnetic"}, "notes_on_the_results": {"notes": ["The plasma frequency is 6.37 eV along c, 5.80 along a and 4.18 along b, with a root mean square of 5.53.", "The resistivity times λ is 7.46 × 10⁻¹⁶ Ω m² along c, 8.34 along a and 16.3 along b, with a harmonic mean of 9.51.", "The mean plasma frequency is 3.78 eV for the majority spin and 4.04 eV for the minority spin, which add in squares. In these sums the two spins have 0.22 and 0.31 states per eV and atom, with root-mean-square velocities of 5.94 and 5.29 × 10⁵ m/s. With one relaxation time, the current's spin polarisation is 7%, in favour of the minority spin."]}, "run_times": {"this_property": ["r²SCAN single point with band energies, 6 runs (10 atoms, 672 k-points, spin-polarised): from 27 s (bands at 112 k-points) to 39 s (bands at 320 k-points) on 16 vCPUs (AMD EPYC), summing to 3.2 min.", "BoltzTraP2, band interpolation and Boltzmann transport, 3 runs (10 atoms): from 11 s (17 bands, 112 irreducible k-points) to 20 s (19 bands, 654 irreducible k-points) on 4 vCPUs (AMD EPYC), summing to 44 s.", "Together these used 54 vCPU-minutes."]}}